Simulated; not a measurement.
{"formula": "Pr2O3", "space_group": "P-3m1", "property": "relaxed structure and ground state", "method": {"name": "PBEsol", "program": "VASP 6.6.1", "in_general": "The crystal is relaxed with density functional theory in VASP, a plane-wave PAW code, using PBEsol, a GGA functional, with spin. DFT starts from a learned potential's guess (PET-MAD or PET-OMat) where that lies near the starting structure, and from the starting structure too where the guess goes far. A few collinear magnetic orders are tried wherever a moment survives, and the relaxation keeps the starting symmetry unless such an order lowers it. All this is at 0 K, for perfectly ordered crystals, without zero-point energy, spin–orbit coupling, a Hubbard U or long-range dispersion forces. VASP gives the energies, forces and stresses, and our own optimiser moves the atoms and the cell, with the stress corrected for the finite cutoff.", "caveats": ["Holding 4f in the core can leave false steps in formation energy against La and Lu, which keep it in the valence. We haven't measured them in PBEsol. A frozen 4f shell overstates the lanthanides' contraction. In our r²SCAN tests against measured cells, insulators' volumes were typically 2% too large with Pr or Nd and 1 to 2% too small with Dy to Tm, against 0.5% too large with Y, La or Lu.", "A structure of 1926 has it in P321. This is the accepted one, in P-3m1.", "Our PAW files hold the 4f electrons of Pr in the core, as those of a trivalent ion, so its 4f moments and levels are left out unless a method treats that shell by name."]}, "notes": ["Pr is calculated as trivalent, with its 4f electrons held in the core, so their moment and levels are left out.", "Holding 4f in the core can leave false steps in formation energy against La and Lu, which keep it in the valence. We haven't measured them in PBEsol. A frozen 4f shell overstates the lanthanides' contraction. In our r²SCAN tests against measured cells, insulators' volumes were typically 2% too large with Pr or Nd and 1 to 2% too small with Dy to Tm, against 0.5% too large with Y, La or Lu."], "values": {"volume_Å3_per_atom": 15.53, "density_g_per_cm3": 7.05, "formation_energy_eV_per_atom": -3.35, "band_gap_eV": 3.73, "least_direct_gap_eV": 3.98, "magnetic_order_without_4f_moments": "none"}, "structure": {"cell": {"a": 3.864, "c": 6.006}, "sites": [["Pr", "2d", "1/3", "2/3", 0.247], ["O", "1a", 0, 0, 0], ["O", "2d", "1/3", "2/3", 0.6453]], "relaxed_in": "PBEsol", "starting_structure": "a calculated one from the Materials Project", "before_relaxation": {"space_group": "P-3m1", "cell": {"a": 3.889, "c": 6.059}, "sites": [["Pr", "2d", "1/3", "2/3", 0.2472], ["O", "1a", 0, 0, 0], ["O", "2d", "1/3", "2/3", 0.6455]]}}, "notes_on_the_results": {"notes": ["Relaxed Pr₂O₃: space group P-3m1, 5 atoms in the primitive cell, 15.53 Å³ per atom, 7.05 g/cm³", "Neighbours: Pr has 7 O (3 at 2.32, 1 at 2.39 and 3 at 2.68 Å). O1 has 6 Pr at 2.68 Å. O2 has 4 Pr (3 at 2.32 and 1 at 2.39 Å). The shortest Pr–Pr distance is 3.71 Å.", "Formation energy: −3.350 eV per atom, from double hcp Pr (space group P6_3/mmc) and O₂ molecules.", "Magnetism: no moments survive from a start with parallel spins. Pr's 4f moment is left out, since its 4f electrons are held in the core.", "Band gap (PBEsol): 3.73 eV, indirect, from Γ to K. The least direct gap is 3.98 eV, at K."]}, "run_times": {"this_calculation": ["VASP, PBEsol single point, 2 runs (5 atoms): 12 s (75 k-points, spin-polarised, light settings) and 13 s (288 k-points) on 16 vCPUs.", "The learned potential PET-OMat, finite-difference Hessian to precondition DFT's relaxation (5 atoms): 9 s on 4 vCPUs (AMD EPYC).", "VASP, PBEsol relaxation (5 atoms, 75 k-points, 3 steps): 16 s on 16 vCPUs (AMD EPYC).", "VASP, PBEsol single point with band energies (5 atoms, 144 k-points, bands at 108 k-points): 18 s on 16 vCPUs (AMD EPYC).", "Together these used 16 vCPU-minutes."]}}